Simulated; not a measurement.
{"formula": "Rb2KGaAs2", "space_group": "Ibam", "property": "electric field gradients and quadrupole couplings", "method": {"name": "r²SCAN+rVV10", "program": "dft", "known_error": "In our tests on 74 crystals, 83 quadrupole couplings of various elements lay typically 10% from the measured ones, and within 25% four times in five, though small ones can be far off."}, "notes": ["The gradients are for atoms at rest. Vzz is the tensor's principal value of largest size. A coupling is the size of eQVzz/h, for the isotope's tabulated quadrupole moment Q (Stone, IAEA, INDC(NDS)-0833, 2021)."], "caution": "Some of these results are doubtful; see the notes after them.", "values": {"sites": {"Rb": {"Vzz_1e21_V_per_m2": -6.1, "asymmetry": 0.55, "isotope": "87Rb", "quadrupole_coupling_size_MHz": 19.7, "highest_NQR_line_MHz": 10.3}, "K": {"Vzz_1e21_V_per_m2": -3.58, "asymmetry": 0.55, "isotope": "39K", "quadrupole_coupling_size_MHz": 5.22, "highest_NQR_line_MHz": 2.74}, "Ga": {"Vzz_1e21_V_per_m2": 0.67, "asymmetry": 0.85, "isotope": "69Ga", "quadrupole_coupling_size_MHz": 2.75, "highest_NQR_line_MHz": 1.53}, "As": {"Vzz_1e21_V_per_m2": -16.2, "asymmetry": 0.24, "Vzz_axis": "at 88° to its shortest bond (to Ga)", "isotope": "75As", "quadrupole_coupling_size_MHz": 122, "highest_NQR_line_MHz": 61.4}}}, "structure": {"cell": {"a": 7.657, "b": 14.856, "c": 6.785}, "sites": [["Rb", "8j", 0.2269, 0.3254, 0], ["K", "4a", 0, 0, 0.25], ["Ga", "4b", 0.5, 0, 0.25], ["As", "8j", 0.1803, 0.5889, 0]], "relaxed_in": "r²SCAN+rVV10", "starting_structure": "a calculated one from the Alexandria database"}, "ground_state": {"method": "r²SCAN+rVV10", "program": "dft", "energy_above_hull_meV_per_atom": 0, "magnetic_order": "none"}, "notes_on_the_results": {"notes": ["By Löwdin's projections, As's p orbital along the axis of Vzz holds 1.67 electrons, and the two across it 1.31 each on average. These counts move charge from anions to cations, so they compare only between sites with like neighbours, and to about 0.03 electron. In our tests such counts followed large changes of a gradient, but not always those of about 10%.", "Where the asymmetry is near 1, Vzz's sign and axis say little.", "The remaining notes are on the crystal's structure and ground state.", "At its size, the gap in r²SCAN+rVV10 is typically 20 to 40% too narrow, by our tests, and can be under half the real one."]}, "run_times": {"this_property": ["r²SCAN+rVV10 single point with electric field gradients (12 atoms, 96 k-points): 42 s on 4 vCPUs (Intel Xeon).", "r²SCAN+rVV10 single point (12 atoms, 96 k-points): 42 s on 4 vCPUs (Intel Xeon).", "Together these used 5.6 vCPU-minutes."]}}